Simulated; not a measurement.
{"material": "In₀.₀₆₂₅Ga₀.₉₃₇₅P₀.₃₁₂₅Sb₀.₆₈₇₅/Hg₀.₁₈₇₅Zn₀.₈₁₂₅Se₀.₆₂₅Te₀.₃₇₅ on InP(110)", "family": "junctions between semiconductors of different families", "design": {"substrate": "InP", "face": "110", "first": "In0.0625Ga0.9375P0.3125Sb0.6875", "second": "Hg0.1875Zn0.8125Se0.625Te0.375"}, "junction": "In₀.₀₆₂₅Ga₀.₉₃₇₅P₀.₃₁₂₅Sb₀.₆₈₇₅/Hg₀.₁₈₇₅Zn₀.₈₁₂₅Se₀.₆₂₅Te₀.₃₇₅ on InP(110)", "substrate": "InP", "face": "110", "method": "VASP 6.6.1, with our DFT code for an unfolding. Each layer is strained to the substrate's lattice and relaxed in r²SCAN+rVV10. Its band edges are HSE06's, plus the shift that spin–orbit coupling gives the valence edge in r²SCAN. A superlattice of the two, relaxed in r²SCAN, lines them up. An alloy's conduction edge is the centre of its lowest unfolded valley. In the first layer, high levels have a lower weight in that centre, which falls to nothing between 1.2 and 1.6 eV above the mean energy of the lower half of the valley's weight. In both layers, the small cell gives only each valley's mean over its equivalent points, which is split as the same strain splits it in the parent crystals, by their HSE06 runs. A parent with no gap, or with no run under this sign of strain, takes a similar crystal's splitting. An alloy's valence edge comes from the centre of its cell's three top levels, split again by the standard three-band formula, with its parents' calculated splitting under this strain and the cell's own strength of spin–orbit coupling. In the second layer, our DFT code unfolded the small cell's top levels in HSE06, to see which belong to Γ. In the second layer, the highest three do.", "check_against_measurements": {"summary": "Against 14 measured junctions between families, the barrier for holes missed by 0.38 eV on average and by up to 0.75. Ten have germanium or its tin alloy as one side, six of them from one laboratory, and all ten steps came out too large in size. Only two join a III–V to a II–VI, and both came out about 0.2 eV too small. The other two, with silicon and copper chloride, came out 0.6 eV too small, and silicon-rich layers were left out of these rules after that was seen. Ten were measured on (001), where the offset depends on the interface's make-up, and all were calculated on (110). Barriers for electrons missed by 0.34 on average, their changes were no better than predicting none, and the gaps weren't scored.", "properties": {"barrier for holes": {"bar": "missed, with values 0.38 eV off on average against a bar of 0.34, though its error in a change is 0.17 where predicting no change has 0.49", "least_change_taken_as_resolved": "0.65 eV"}}, "failed": {"barrier for electrons": "an error in a change of 0.34 eV, against a bar of 0.17 and 0.33 for predicting no change"}}, "limits": "The atoms are at rest and the interfaces abrupt. Each layer is taken as coherent and uniform, whether or not it could be grown so. This method's gaps are mostly too small, by up to about 0.3 eV in cubic III–V compounds, 0.5 in cubic II–VI ones and 0.9 in ZnO, so it can close a narrow gap that is really open. Real interfaces between families mix and dope each other, which is left out. Against the centre of the top levels in cells of 256 atoms, in r²SCAN without spin–orbit coupling, an alloy's valence edge was mostly within 0.04 eV, but up to 0.12 too low in alloys of very unlike anions, whose highest, partly localised level lay up to 0.18 above it. The small cell also mixes the valleys, so the conduction edge can lie 0.3 eV or more above the cell's lowest level, and is then uncertain by about 0.1. The check against measurements was made without the lower weight of high levels or the parents' splitting of the valleys, so it doesn't test those steps.", "definition": "A barrier is the step in energy that a carrier meets in passing from the first layer into the second, as the mean of the superlattice's two interfaces. For electrons it is the second layer's conduction edge less the first's, and for holes the first layer's valence edge less the second's.", "barriers_eV": {"HSE06": {"electrons": -0.353, "holes": 0.853}, "HSE06 with spin–orbit coupling": {"electrons": -0.353, "holes": 0.835}}, "alignment_as_calculated": "of type II, with electrons in the second layer and holes in the first, whose edges lie 0.54 eV apart (within the method's error of touching), though its smaller barrier is near enough to zero for the method's error to change the type", "first_layer": {"material": "In0.0625Ga0.9375P0.3125Sb0.6875", "cell": "one special quasirandom structure of 32 atoms", "unstrained_a_by_Vegards_law_A": 5.925, "mean_strain_in_plane_percent": -0.68, "strain_along_growth_axis_percent": 0.41, "mean_tensile_stress_in_plane_GPa": -0.9, "mean_bond_lengths_A": {"Ga–P": 2.42, "Ga–Sb": 2.615, "In–P": 2.52, "In–Sb": 2.739}, "band_gap_eV": {"HSE06": 1.057, "HSE06 with spin–orbit coupling": 0.891}, "HSE06_valleys_above_conduction_edge_eV": {"Γ": [0.0], "L": [0.16, 0.16, 0.05, 0.05], "Δ": [0.35, 0.35, 0.29], "X": [0.41, 0.41, 0.34]}, "splitting_of_top_two_valence_bands_from_its_parents_under_this_strain_eV": 0.054, "small_cells_own_highest_level_above_the_valence_edge_eV": 0.013, "structure_before_relaxing": {"cell_A": [[8.323, 0.0, 0.0], [0.0, 11.77, 0.0], [0.0, 0.0, 8.413]], "symbols": ["Ga", "P", "Ga", "Sb", "Ga", "Sb", "Ga", "Sb", "Ga", "Sb", "Ga", "P", "Ga", "Sb", "Ga", "Sb", "Ga", "P", "Ga", "P", "Ga", "P", "Ga", "Sb", "In", "Sb", "Ga", "Sb", "Ga", "Sb", "Ga", "Sb"], "positions_A": [[0.0, 0.0, 1.052], [0.0, 1.471, 3.155], [2.081, 2.942, 3.155], [2.081, 4.414, 1.052], [0.0, 0.0, 5.258], [0.0, 1.471, 7.362], [2.081, 2.942, 7.362], [2.081, 4.414, 5.258], [0.0, 5.885, 1.052], [0.0, 7.356, 3.155], [2.081, 8.828, 3.155], [2.081, 10.299, 1.052], [0.0, 5.885, 5.258], [0.0, 7.356, 7.362], [2.081, 8.828, 7.362], [2.081, 10.299, 5.258], [4.161, 0.0, 1.052], [4.161, 1.471, 3.155], [6.242, 2.942, 3.155], [6.242, 4.414, 1.052], [4.161, 0.0, 5.258], [4.161, 1.471, 7.362], [6.242, 2.942, 7.362], [6.242, 4.414, 5.258], [4.161, 5.885, 1.052], [4.161, 7.356, 3.155], [6.242, 8.828, 3.155], [6.242, 10.299, 1.052], [4.161, 5.885, 5.258], [4.161, 7.356, 7.362], [6.242, 8.828, 7.362], [6.242, 10.299, 5.258]]}, "structure_after_relaxing": {"cell_A": [[8.323, 0.0, 0.0], [0.0, 11.77, 0.0], [0.0, 0.0, 8.414]], "symbols": ["Ga", "P", "Ga", "Sb", "Ga", "Sb", "Ga", "Sb", "Ga", "Sb", "Ga", "P", "Ga", "Sb", "Ga", "Sb", "Ga", "P", "Ga", "P", "Ga", "P", "Ga", "Sb", "In", "Sb", "Ga", "Sb", "Ga", "Sb", "Ga", "Sb"], "positions_A": [[0.134, 0.025, 1.183], [0.011, 1.459, 3.106], [2.082, 2.707, 3.156], [2.016, 4.232, 1.065], [-0.011, 0.163, 5.083], [0.012, 1.435, 7.369], [2.227, 2.798, 7.348], [2.104, 4.299, 5.236], [-0.163, 5.669, 1.05], [0.004, 7.334, 3.098], [2.076, 8.991, 2.993], [2.101, 10.44, 1.088], [0.018, 5.858, 5.268], [-0.0, 7.346, 7.428], [2.05, 9.029, 7.542], [2.08, 10.412, 5.242], [4.049, 0.119, 1.071], [4.156, 1.462, 3.122], [6.245, 2.78, 3.035], [6.301, 4.173, 1.075], [4.168, 0.244, 5.255], [4.17, 1.456, 7.408], [6.127, 2.867, 7.497], [6.211, 4.315, 5.252], [4.312, 5.722, 1.066], [4.139, 7.433, 3.175], [6.241, 8.88, 3.165], [6.234, 10.409, 1.08], [4.131, 5.907, 5.243], [4.145, 7.453, 7.34], [6.266, 8.933, 7.353], [6.236, 10.429, 5.23]]}}, "second_layer": {"material": "Hg0.1875Zn0.8125Se0.625Te0.375", "cell": "one special quasirandom structure of 32 atoms", "unstrained_a_by_Vegards_law_A": 5.904, "mean_strain_in_plane_percent": -0.32, "strain_along_growth_axis_percent": 0.21, "mean_tensile_stress_in_plane_GPa": -0.2, "mean_bond_lengths_A": {"Hg–Se": 2.656, "Hg–Te": 2.763, "Zn–Se": 2.475, "Zn–Te": 2.611}, "band_gap_eV": {"HSE06": 1.557, "HSE06 with spin–orbit coupling": 1.373}, "HSE06_valleys_above_conduction_edge_eV": {"Γ": [0.0], "L": [1.16, 1.16, 1.11, 1.11], "X": [1.65, 1.65, 1.61], "Δ": [1.73, 1.73, 1.7]}, "splitting_of_top_two_valence_bands_from_its_parents_under_this_strain_eV": 0.022, "small_cells_own_highest_level_above_the_valence_edge_eV": 0.102, "structure_before_relaxing": {"cell_A": [[8.323, 0.0, 0.0], [0.0, 11.77, 0.0], [0.0, 0.0, 8.366]], "symbols": ["Hg", "Se", "Zn", "Te", "Hg", "Se", "Zn", "Se", "Hg", "Se", "Zn", "Te", "Zn", "Te", "Zn", "Te", "Zn", "Se", "Zn", "Se", "Zn", "Se", "Zn", "Se", "Zn", "Se", "Zn", "Te", "Zn", "Te", "Zn", "Se"], "positions_A": [[0.0, 0.0, 1.046], [0.0, 1.471, 3.137], [2.081, 2.942, 3.137], [2.081, 4.414, 1.046], [0.0, 0.0, 5.229], [0.0, 1.471, 7.32], [2.081, 2.942, 7.32], [2.081, 4.414, 5.229], [0.0, 5.885, 1.046], [0.0, 7.356, 3.137], [2.081, 8.828, 3.137], [2.081, 10.299, 1.046], [0.0, 5.885, 5.229], [0.0, 7.356, 7.32], [2.081, 8.828, 7.32], [2.081, 10.299, 5.229], [4.161, 0.0, 1.046], [4.161, 1.471, 3.137], [6.242, 2.942, 3.137], [6.242, 4.414, 1.046], [4.161, 0.0, 5.229], [4.161, 1.471, 7.32], [6.242, 2.942, 7.32], [6.242, 4.414, 5.229], [4.161, 5.885, 1.046], [4.161, 7.356, 3.137], [6.242, 8.828, 3.137], [6.242, 10.299, 1.046], [4.161, 5.885, 5.229], [4.161, 7.356, 7.32], [6.242, 8.828, 7.32], [6.242, 10.299, 5.229]]}, "structure_after_relaxing": {"cell_A": [[8.323, 0.0, 0.0], [0.0, 11.77, 0.0], [0.0, 0.0, 8.367]], "symbols": ["Hg", "Se", "Zn", "Te", "Hg", "Se", "Zn", "Se", "Hg", "Se", "Zn", "Te", "Zn", "Te", "Zn", "Te", "Zn", "Se", "Zn", "Se", "Zn", "Se", "Zn", "Se", "Zn", "Se", "Zn", "Te", "Zn", "Te", "Zn", "Se"], "positions_A": [[0.015, 0.195, 1.041], [-0.029, 1.743, 3.187], [2.139, 2.882, 3.268], [2.193, 4.283, 1.071], [-0.081, 0.048, 5.228], [-0.028, 1.764, 7.269], [2.147, 2.927, 7.189], [2.102, 4.393, 5.197], [-0.08, 5.865, 1.099], [-0.032, 7.381, 3.289], [2.111, 8.63, 3.166], [2.187, 10.255, 1.093], [-0.015, 5.733, 5.132], [-0.04, 7.389, 7.168], [2.131, 8.796, 7.319], [2.198, 10.274, 5.2], [4.183, 0.188, 1.059], [4.193, 1.498, 3.182], [6.178, 2.975, 3.172], [6.113, 4.27, 1.079], [4.254, 0.109, 5.221], [4.195, 1.501, 7.28], [6.173, 3.025, 7.298], [6.215, 4.383, 5.201], [4.263, 5.846, 1.166], [4.194, 7.258, 3.174], [6.203, 8.739, 3.24], [6.161, 10.255, 1.07], [4.168, 5.765, 5.136], [4.193, 7.23, 7.31], [6.169, 8.913, 7.193], [6.098, 10.269, 5.177]]}}, "superlattice_before_relaxing": {"cell_A": [[8.323, 0.0, 0.0], [0.0, 11.77, 0.0], [0.0, 0.0, 33.562]], "symbols": ["Ga", "P", "Ga", "Sb", "Ga", "Sb", "Ga", "Sb", "Ga", "Sb", "Ga", "P", "Ga", "Sb", "Ga", "Sb", "Ga", "P", "Ga", "P", "Ga", "P", "Ga", "Sb", "In", "Sb", "Ga", "Sb", "Ga", "Sb", "Ga", "Sb", "Ga", "P", "Ga", "Sb", "Ga", "Sb", "Ga", "Sb", "Ga", "Sb", "Ga", "P", "Ga", "Sb", "Ga", "Sb", "Ga", "P", "Ga", "P", "Ga", "P", "Ga", "Sb", "In", "Sb", "Ga", "Sb", "Ga", "Sb", "Ga", "Sb", "Hg", "Se", "Zn", "Te", "Hg", "Se", "Zn", "Se", "Hg", "Se", "Zn", "Te", "Zn", "Te", "Zn", "Te", "Zn", "Se", "Zn", "Se", "Zn", "Se", "Zn", "Se", "Zn", "Se", "Zn", "Te", "Zn", "Te", "Zn", "Se", "Hg", "Se", "Zn", "Te", "Hg", "Se", "Zn", "Se", "Hg", "Se", "Zn", "Te", "Zn", "Te", "Zn", "Te", "Zn", "Se", "Zn", "Se", "Zn", "Se", "Zn", "Se", "Zn", "Se", "Zn", "Te", "Zn", "Te", "Zn", "Se"], "positions_A": [[0.134, 0.025, 1.183], [0.011, 1.459, 3.106], [2.082, 2.707, 3.156], [2.016, 4.232, 1.065], [8.312, 0.163, 5.083], [0.012, 1.435, 7.369], [2.227, 2.798, 7.348], [2.104, 4.299, 5.236], [8.16, 5.669, 1.05], [0.004, 7.334, 3.098], [2.076, 8.991, 2.993], [2.101, 10.44, 1.088], [0.018, 5.858, 5.268], [8.323, 7.346, 7.428], [2.05, 9.029, 7.542], [2.08, 10.412, 5.242], [4.049, 0.119, 1.071], [4.156, 1.462, 3.122], [6.245, 2.78, 3.035], [6.301, 4.173, 1.075], [4.168, 0.244, 5.255], [4.17, 1.456, 7.408], [6.127, 2.867, 7.497], [6.211, 4.315, 5.252], [4.312, 5.722, 1.066], [4.139, 7.433, 3.175], [6.241, 8.88, 3.165], [6.234, 10.409, 1.08], [4.131, 5.907, 5.243], [4.145, 7.453, 7.34], [6.266, 8.933, 7.353], [6.236, 10.429, 5.23], [0.134, 0.025, 9.597], [0.011, 1.459, 11.52], [2.082, 2.707, 11.57], [2.016, 4.232, 9.479], [8.312, 0.163, 13.497], [0.012, 1.435, 15.783], [2.227, 2.798, 15.762], [2.104, 4.299, 13.65], [8.16, 5.669, 9.464], [0.004, 7.334, 11.512], [2.076, 8.991, 11.407], [2.101, 10.44, 9.501], [0.018, 5.858, 13.682], [8.323, 7.346, 15.842], [2.05, 9.029, 15.956], [2.08, 10.412, 13.656], [4.049, 0.119, 9.484], [4.156, 1.462, 11.535], [6.245, 2.78, 11.449], [6.301, 4.173, 9.489], [4.168, 0.244, 13.669], [4.17, 1.456, 15.822], [6.127, 2.867, 15.911], [6.211, 4.315, 13.666], [4.312, 5.722, 9.479], [4.139, 7.433, 11.589], [6.241, 8.88, 11.579], [6.234, 10.409, 9.494], [4.131, 5.907, 13.657], [4.145, 7.453, 15.754], [6.266, 8.933, 15.767], [6.236, 10.429, 13.644], [0.015, 0.195, 17.868], [8.294, 1.743, 20.014], [2.139, 2.882, 20.096], [2.193, 4.283, 17.899], [8.242, 0.048, 22.055], [8.294, 1.764, 24.096], [2.147, 2.927, 24.017], [2.102, 4.393, 22.025], [8.242, 5.865, 17.927], [8.291, 7.381, 20.117], [2.111, 8.63, 19.993], [2.187, 10.255, 17.92], [8.308, 5.733, 21.96], [8.282, 7.389, 23.996], [2.131, 8.796, 24.147], [2.198, 10.274, 22.028], [4.183, 0.188, 17.886], [4.193, 1.498, 20.009], [6.178, 2.975, 20.0], [6.113, 4.27, 17.906], [4.254, 0.109, 22.048], [4.195, 1.501, 24.107], [6.173, 3.025, 24.126], [6.215, 4.383, 22.028], [4.263, 5.846, 17.994], [4.194, 7.258, 20.001], [6.203, 8.739, 20.068], [6.161, 10.255, 17.898], [4.168, 5.765, 21.963], [4.193, 7.23, 24.137], [6.169, 8.913, 24.021], [6.098, 10.269, 22.004], [0.015, 0.195, 26.235], [8.294, 1.743, 28.381], [2.139, 2.882, 28.463], [2.193, 4.283, 26.266], [8.242, 0.048, 30.422], [8.294, 1.764, 32.463], [2.147, 2.927, 32.384], [2.102, 4.393, 30.392], [8.242, 5.865, 26.294], [8.291, 7.381, 28.484], [2.111, 8.63, 28.36], [2.187, 10.255, 26.287], [8.308, 5.733, 30.327], [8.282, 7.389, 32.363], [2.131, 8.796, 32.514], [2.198, 10.274, 30.395], [4.183, 0.188, 26.253], [4.193, 1.498, 28.376], [6.178, 2.975, 28.366], [6.113, 4.27, 26.273], [4.254, 0.109, 30.415], [4.195, 1.501, 32.474], [6.173, 3.025, 32.493], [6.215, 4.383, 30.395], [4.263, 5.846, 26.361], [4.194, 7.258, 28.368], [6.203, 8.739, 28.435], [6.161, 10.255, 26.265], [4.168, 5.765, 30.33], [4.193, 7.23, 32.504], [6.169, 8.913, 32.388], [6.098, 10.269, 30.371]]}, "superlattice_after_relaxing": {"cell_A": [[8.323, 0.0, 0.0], [0.0, 11.77, 0.0], [0.0, 0.0, 33.562]], "symbols": ["Ga", "P", "Ga", "Sb", "Ga", "Sb", "Ga", "Sb", "Ga", "Sb", "Ga", "P", "Ga", "Sb", "Ga", "Sb", "Ga", "P", "Ga", "P", "Ga", "P", "Ga", "Sb", "In", "Sb", "Ga", "Sb", "Ga", "Sb", "Ga", "Sb", "Ga", "P", "Ga", "Sb", "Ga", "Sb", "Ga", "Sb", "Ga", "Sb", "Ga", "P", "Ga", "Sb", "Ga", "Sb", "Ga", "P", "Ga", "P", "Ga", "P", "Ga", "Sb", "In", "Sb", "Ga", "Sb", "Ga", "Sb", "Ga", "Sb", "Hg", "Se", "Zn", "Te", "Hg", "Se", "Zn", "Se", "Hg", "Se", "Zn", "Te", "Zn", "Te", "Zn", "Te", "Zn", "Se", "Zn", "Se", "Zn", "Se", "Zn", "Se", "Zn", "Se", "Zn", "Te", "Zn", "Te", "Zn", "Se", "Hg", "Se", "Zn", "Te", "Hg", "Se", "Zn", "Se", "Hg", "Se", "Zn", "Te", "Zn", "Te", "Zn", "Te", "Zn", "Se", "Zn", "Se", "Zn", "Se", "Zn", "Se", "Zn", "Se", "Zn", "Te", "Zn", "Te", "Zn", "Se"], "positions_A": [[0.115, 0.142, 1.16], [0.018, 1.564, 3.08], [2.09, 2.815, 3.1], [2.008, 4.232, 0.941], [8.322, 0.25, 5.045], [0.017, 1.554, 7.313], [2.24, 2.917, 7.314], [2.127, 4.408, 5.185], [8.195, 5.702, 1.101], [0.012, 7.444, 3.07], [2.068, 9.109, 2.983], [2.073, 10.53, 1.075], [0.031, 5.951, 5.223], [8.334, 7.448, 7.371], [2.067, 9.118, 7.496], [2.098, 10.513, 5.226], [4.063, 0.101, 1.192], [4.169, 1.567, 3.12], [6.265, 2.883, 3.004], [6.35, 4.225, 1.033], [4.18, 0.351, 5.238], [4.179, 1.565, 7.374], [6.128, 2.982, 7.45], [6.215, 4.425, 5.208], [4.316, 5.691, 1.071], [4.151, 7.55, 3.073], [6.26, 9.008, 3.075], [6.262, 10.462, 0.928], [4.147, 6.034, 5.166], [4.158, 7.542, 7.296], [6.273, 9.029, 7.313], [6.239, 10.52, 5.181], [0.141, 0.124, 9.523], [0.017, 1.541, 11.449], [2.081, 2.804, 11.541], [2.022, 4.347, 9.457], [8.317, 0.291, 13.454], [0.001, 1.677, 15.657], [2.29, 2.915, 15.776], [2.128, 4.399, 13.639], [8.162, 5.779, 9.404], [0.012, 7.437, 11.451], [2.076, 9.106, 11.335], [2.108, 10.539, 9.434], [0.011, 5.918, 13.589], [8.306, 7.517, 15.638], [2.156, 8.931, 15.661], [2.103, 10.542, 13.558], [4.058, 0.212, 9.43], [4.162, 1.573, 11.459], [6.259, 2.865, 11.373], [6.305, 4.287, 9.438], [4.172, 0.378, 13.577], [4.18, 1.505, 15.752], [6.051, 2.967, 15.789], [6.2, 4.407, 13.56], [4.321, 5.843, 9.469], [4.148, 7.565, 11.586], [6.263, 9.002, 11.593], [6.244, 10.5, 9.469], [4.154, 6.002, 13.63], [4.183, 7.321, 15.862], [6.172, 8.97, 15.746], [6.226, 10.559, 13.674], [0.007, 0.078, 17.792], [8.275, 1.6, 20.024], [2.106, 2.74, 20.149], [2.185, 4.27, 18.024], [8.248, -0.052, 22.096], [8.275, 1.638, 24.159], [2.117, 2.804, 24.056], [2.078, 4.264, 22.072], [8.238, 5.916, 17.773], [8.288, 7.231, 20.153], [2.107, 8.476, 20.039], [2.213, 10.17, 17.986], [8.298, 5.62, 22.021], [8.273, 7.29, 24.049], [2.116, 8.712, 24.205], [2.196, 10.162, 22.053], [4.182, 0.182, 17.762], [4.179, 1.396, 20.003], [6.175, 2.858, 20.027], [6.111, 4.232, 17.945], [4.248, 0.007, 22.05], [4.177, 1.391, 24.135], [6.162, 2.907, 24.168], [6.208, 4.262, 22.07], [4.261, 5.85, 18.006], [4.192, 7.128, 20.099], [6.208, 8.571, 20.192], [6.126, 10.183, 18.078], [4.147, 5.619, 22.039], [4.174, 7.131, 24.177], [6.157, 8.807, 24.066], [6.097, 10.171, 22.061], [0.002, 0.096, 26.321], [8.272, 1.667, 28.458], [2.124, 2.794, 28.479], [2.183, 4.177, 26.286], [8.242, -0.093, 30.427], [8.329, 1.491, 32.607], [2.108, 2.806, 32.38], [2.077, 4.295, 30.407], [8.239, 5.765, 26.352], [8.281, 7.284, 28.552], [2.113, 8.519, 28.435], [2.18, 10.159, 26.363], [8.305, 5.67, 30.419], [8.313, 7.293, 32.527], [2.057, 8.987, 32.84], [2.194, 10.154, 30.495], [4.175, 0.103, 26.302], [4.181, 1.411, 28.439], [6.157, 2.913, 28.441], [6.108, 4.166, 26.32], [4.248, 0.003, 30.479], [4.195, 1.439, 32.534], [6.266, 2.924, 32.63], [6.218, 4.294, 30.501], [4.254, 5.735, 26.378], [4.186, 7.136, 28.383], [6.186, 8.624, 28.441], [6.143, 10.159, 26.297], [4.142, 5.667, 30.365], [4.124, 7.35, 32.397], [6.223, 8.9, 32.431], [6.093, 10.164, 30.351]]}, "run_times": ["HSE06 levels of the 32-atom cell in our DFT code (32 atoms): 49 s on 16 vCPUs (Intel Xeon)."]}